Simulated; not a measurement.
{"formula": "RuPS", "space_group": "P2_1/c", "property": "point defect", "of": {"defect": "F on S's site"}, "method": {"name": "r²SCAN supercell at one k-point, searched from several starting structures in PBEsol, corrected for its size, and set against HSE06's band edges", "program": "VASP 6.6.1, with our DFT code for the band edges and the permittivity, and pydefect 0.10.1 for the correction"}, "notes": ["Charges from +1 to −1 were calculated, in a supercell of 72 atoms whose images lie 11.0 Å apart. There, at one mean-value k-point, away from Γ, VASP relaxed eleven defect structures with PBEsol, and then, with r²SCAN, the best at each charge that the defect held. A relaxation stops, often at its first step in the second functional, once it is predicted to gain under 4 meV more in the first or 8 meV in the second, and that gain is counted. One that runs out of steps may have up to 50 meV left. The size correction (after Kumagai and Oba) uses a static permittivity of 22 to 25 by axis.", "F₂ is taken as no richer than at 1000 K and 1 bar, and all else is at 0 K.", "Only the nearest neighbours are listed, so longer bonds may be left out."], "caution": "The crystal's structure or ground state is in some doubt; see the notes after the results.", "structure": {"cell": {"a": 5.747, "b": 5.772, "c": 5.812, "beta": 110.7}, "sites": [["Ru", "4e", 0.226, 0.0023, 0.2073], ["P", "4e", 0.3489, 0.1216, 0.6278], ["S", "4e", 0.1646, 0.6211, 0.309]], "relaxed_in": "r²SCAN", "starting_structure": "a calculated one from the Materials Project"}, "values": {"host_band_gap_eV": 1.24, "stable_charges": [1, 0, -1], "transition_levels": [{"charges": "+1/0", "above_valence_band_eV": 0.61, "below_conduction_band_eV": 0.62}, {"charges": "0/-1", "above_valence_band_eV": 0.94, "below_conduction_band_eV": 0.29}], "formation_energy_with_fermi_level_at_valence_band_top_eV": {"+1": 1.56, "0": 2.17, "-1": 3.12}, "formation_energy_with_fermi_level_in_mid_gap_eV": 2.17, "growth_for_these_energies": {"favours_the_defect": "most", "chemical_potentials_from_elements_at_0_K_eV": {"F": -3.19, "S": -0.83}, "in_equilibrium_with": ["the phases into which the crystal would decompose, in its place", "solid RuP₂ from the Materials Project", "solid RuS₂ from the Materials Project", "solid PF₅ from the Materials Project", "solid RuP from the Materials Project"]}, "unpaired_electrons": {"+1": 0, "0": 1, "-1": 0}, "capture_of_a_carrier": {"charge_before": 1, "captures": "electron", "zero_phonon_line_eV": 0.62, "relaxation_energy_eV": 0.22, "mean_phonon_energy_meV": 36, "huang_rhys_factor": 6.2, "classical_barrier_to_nonradiative_capture_eV": 0.18, "emission_peak_if_radiative_eV": 0.4, "emission_width_at_300_K_eV": 0.27}}, "ground_state": {"method": "r²SCAN", "program": "our DFT code", "energy_above_hull_meV_per_atom": 92, "magnetic_order": "none"}, "notes_on_the_results": {"notes": ["Aligned by the mean electrostatic potential, HSE06's valence-band top lies 0.44 eV below r²SCAN's, and its conduction-band bottom 0.10 eV above r²SCAN's, whose gap is 0.69 eV with the supercell's settings. Unless it is said below, a deep level stays put while those edges move, so its depth changes by that edge's shift.", "At a charge of +1, it has 3 Ru at 2.22 to 2.39 Å and 1 P at 2.55 Å, where S had 1 P at 2.23 Å and 3 Ru at 2.33 Å. At a charge of 0, with one unpaired electron and 72% of the atoms' spin on two Ru, it has 3 Ru at 2.35 Å and 1 P at 2.48 Å, where S had 1 P at 2.23 Å and 3 Ru at 2.33 Å. At a charge of −1, it has 1 P at 1.83 Å and 1 Ru at 2.46 Å, where S had 1 P at 2.23 Å and 3 Ru at 2.33 Å (of which 2 Ru are now 2.69 to 2.72 Å away), and lies 0.4 Å off the site.", "These energies put the crystal 12 meV per atom above its competing phases of other formulas, which is within the functional's error, so it is taken as level with them, which narrows the chemical potentials' range or fixes them.", "At a charge of +1 the defect can capture an electron from the conduction-band bottom, which frees 0.62 eV. The atoms then move, by 1.4 amu^½ Å in mass-weighted distance, and give 0.22 eV to phonons, so the emission peaks at 0.40 eV. Of that relaxation, 0.03 eV is the correction for the cell's size, mostly for the ions' polarisation beyond it. The motion and its forces are only those within the cell. By the forces that set off that motion, the phonons' mean energy is 36 meV, and so the Huang–Rhys factor is 6.2. That makes the band 0.21 eV wide at half its height in the cold, and 0.27 eV at 300 K. The two states' parabolas cross 0.18 eV up, which is the classical barrier to capture without light. Any error in HSE06's gap passes into these energies. Stiff modes rule the phonons' mean energy, so the Huang–Rhys factor is a lower bound. In our tests in GaN, this method's emission peaks were 0.15 to 0.9 eV too low.", "The remaining notes are on the crystal's structure and ground state.", "The crystal lies 92 meV per atom above another structure of this formula, one from our own calculations in space group P2_1/c too but with its atoms arranged differently.", "At its size, the gap in r²SCAN is typically 20 to 40% too narrow, by our tests, and can be under half the real one."], "on_the_method": {"known_error": "Twenty donors' levels were 0.15 eV from measured ones on average, but the seven deeper than 0.1 eV were 0.4 off and the worst 1.4; formation energies were 0.5 eV off for Schottky and Frenkel pairs, nearly all in halides, and a like calculation of neutral oxygen vacancies was 0.8 eV off."}}, "run_times": {"this_property": ["Our DFT code, r²SCAN single point (12 atoms, 48 k-points): 8 s on 4 vCPUs (AMD EPYC).", "Our DFT code, HSE06 single point with band energies (12 atoms, 90 k-points, bands at 5 k-points): 2.1 min on 16 vCPUs (AMD EPYC).", "Our DFT code, r²SCAN single point with band energies (12 atoms, 96 k-points, bands at 4 k-points): 9 s on 4 vCPUs (AMD EPYC).", "Our DFT code, r²SCAN DFPT Γ-point phonons, permittivity and Born charges with their ground state (12 atoms, 150 k-points, further k-points of its own for the field's response): 54 s on 16 vCPUs (AMD EPYC).", "pydefect, finite-size charge corrections, 11 runs: 2 to 3 s each on 4 vCPUs (Intel Xeon), summing to 23 s.", "Its runs, timed or not, include those on the perfect crystal, and any on an element, but not those behind its hull of competing phases."]}}